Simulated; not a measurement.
{"formula": "Rb2USe3S", "space_group": "Immm", "property": "spin–orbit splittings at the band edges", "method": {"name": "r²SCAN with spin–orbit coupling", "program": "dft", "known_error": "In our tests on 11 semiconductors with no atom heavier than tellurium, r²SCAN's split-off energies were typically 5% under the measured ones (in Carrier and Wei, arXiv:cond-mat/0403409), while its gaps are usually too narrow, and its spin splittings have had only one test against measurement (Sakano et al., arXiv:1205.3005)."}, "notes": ["The bands, and so the gap, were made self-consistent with spin–orbit coupling, with no atom moved.", "The crystal has an inversion, which with time reversal keeps every level twofold, so no band's spins are split.", "The ground state's gap with the coupling is from another run, whose band edges were sought in another way.", "Coordinates of k are in the reciprocal axes of the conventional cell.", "The remaining notes are on the crystal's structure and ground state.", "With spin–orbit coupling a gap in r²SCAN+rVV10 is usually too narrow, so it needn't be nearer the real one than the gap without."], "caution": "Some of these results are doubtful; see the notes after them.", "structure": {"cell": {"a": 5.138, "b": 5.391, "c": 17.019}, "sites": [["Rb", "4i", 0, 0, 0.3552], ["U", "2a", 0, 0, 0], ["Se", "2d", 0.5, 0, 0.5], ["Se", "4i", 0, 0, 0.1526], ["S", "2b", 0, 0.5, 0.5]], "relaxed_in": "r²SCAN+rVV10", "starting_structure": "a calculated one from the Alexandria database"}, "values": {"r²SCAN_gap_without_the_coupling_eV": 0.38, "r²SCAN_gap_with_the_coupling_eV": 0.05, "valence_top_at": "zone-boundary point k = (0.5, 0.5, 0)", "conduction_bottom_at": "zone-boundary point k = (0.5, 0.5, 0)", "valence_spin_splitting_meV": 0, "valence_spin_splitting_coefficient_α_eV_Å": 0, "conduction_spin_splitting_meV": 0, "conduction_spin_splitting_coefficient_α_eV_Å": 0}, "ground_state": {"method": "r²SCAN+rVV10", "program": "dft", "energy_above_hull_meV_per_atom": 50, "magnetic_order": "none"}, "notes_on_the_results": {"notes": ["In so narrow a gap the coupling may have inverted the bands, which this calculation doesn't check.", "Without the coupling, neither edge is a threefold level that lies clear of the other bands, so no split-off energy is given.", "The remaining notes are on the crystal's structure and ground state.", "In r²SCAN+rVV10, a gap as narrow as this crystal's is often half the real one, or less.", "Spin–orbit coupling takes the ground state's density of states at the Fermi level from 0.00 to 0.06 per eV per atom."]}, "run_times": {"this_property": ["r²SCAN single point, 2 runs (7 atoms): 10 s (36 k-points) and 11 s (200 k-points) on 4 vCPUs.", "r²SCAN single point with band energies, 3 runs (7 atoms, 120 k-points): from 9 s (bands at 24 k-points) to 21 s (bands at 106 k-points) on 4 vCPUs (AMD EPYC), summing to 40 s.", "r²SCAN+SOC single point with band energies (7 atoms, 64 k-points, with a search for the band edges over many further k-points): 10 s on 16 vCPUs (AMD EPYC).", "Together these used 6.7 vCPU-minutes."]}}